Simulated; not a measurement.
{"formula": "Ta2OsB2", "space_group": "P4/mnc", "property": "orbital make-up of the electronic states", "method": {"name": "r²SCAN, with Löwdin's projections of the states", "program": "our DFT code", "known_error": "In our tests on 61 crystals, our DFT code and VASP agreed within 0.05 eV on a centre and 1 point on a share nine times in ten, but another choice of orbitals often changes a share by 10 to 60% of itself, and typically moves a centre by 0.1 eV, or by 0.3 for an early metal's d and 0.7 for a metal's p."}, "notes": ["Our DFT code projects the states on free atoms' orbitals, made orthogonal by Löwdin's method, and our own script averages over energy, so counts and shares are approximate.", "A shell's centre is the mean energy of the middle 80% of its filled states, over all its element's atoms, and its marks are the means around their 10% and 90% points. Its count includes its share of the bonds, so a formally empty shell has one too.", "Energies are from the Fermi level, and states are counted down to −12 eV, or −17 for Ta 5d and B 2p. A shell may have gaps between its marks, so its centre is a mean and needn't be a level. Weight in a distant band can pull a mark far out, and the centre too.", "Densities of states are of both spins, and are converged to about 5%, except beside narrow peaks and in dips. Those at the Fermi level are averaged over about 0.1 eV, so beside a steep edge they take in its tail.", "The rest of the states lies in shells that aren't named, such as most elements' outer s, or in no orbital, as between the atoms. Most metals' empty p shells aren't projected on, so their neighbours' counts and shares take in part of that weight.", "These states are calculated without spin–orbit coupling, which would split Os 5d and Ta 5d."], "structure": {"cell": {"a": 5.878, "c": 6.865}, "sites": [["Ta", "8h", 0.1642, 0.3142, 0], ["Os", "4e", 0, 0, 0.2784], ["B", "8g", 0.1146, 0.6146, 0.25]], "relaxed_in": "r²SCAN", "starting_structure": "a calculated one from the Materials Project"}, "values": {"filled_shells": {"Ta 5d": {"electrons_per_atom": 3.9, "centre_eV": -4.02, "lower_mark_eV": -8.1, "upper_mark_eV": -1.0}, "Os 5d": {"electrons_per_atom": 6.8, "centre_eV": -3.93, "lower_mark_eV": -6.6, "upper_mark_eV": -1.3}, "B 2p": {"electrons_per_atom": 2.6, "centre_eV": -4.79, "lower_mark_eV": -8.4, "upper_mark_eV": -2.2}}, "states_at_the_fermi_level_per_eV_per_atom": 0.38, "mean_states_per_eV_per_atom_in_ranges_from_the_fermi_level": {"−1.5 to 0 eV": 0.29, "−0.3 to 0 eV": 0.41, "0 to 0.3 eV": 0.41, "0 to 1.5 eV": 0.45}, "shares_at_the_fermi_level_percent": {"Ta 5d": 56, "Os 5d": 30, "B 2p": 9, "the rest": 5}, "states_at_the_fermi_level_per_eV_per_atom_of_its_element": {"Ta 5d": 0.54, "Os 5d": 0.57, "B 2p": 0.089}}, "ground_state": {"method": "r²SCAN", "program": "our DFT code", "energy_above_hull_meV_per_atom": 11, "magnetic_order": "none"}, "notes_on_the_results": {"notes": ["Within 1.5 eV of the Fermi level the density of states, per eV and atom and averaged over about 0.1 eV, is highest (0.56) at +0.65 eV. It stays above half of that from −0.38 to +0.88 eV. Within 1.5 eV of the Fermi level it is lowest (0.19) at −0.60 eV."]}, "run_times": {"this_property": ["Our DFT code, r²SCAN single point with density of states (20 atoms, 180 k-points, 1,210-point k-mesh for the density of states): 34 s on 16 vCPUs (AMD EPYC)."]}}